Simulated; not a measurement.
{"formula": "ZrTa2W", "space_group": "P4/mmm", "property": "electric field gradients and quadrupole couplings", "method": {"name": "r²SCAN", "program": "dft", "known_error": "In our tests on 74 crystals, 83 quadrupole couplings of various elements lay typically 10% from the measured ones, and within 25% four times in five, though small ones can be far off."}, "notes": ["The gradients are for atoms at rest. Vzz is the tensor's principal value of largest size. A coupling is the size of eQVzz/h, for the isotope's tabulated quadrupole moment Q (Stone, IAEA, INDC(NDS)-0833, 2021).", "Spin–orbit coupling is left out, which can move the gradients at and beside Ta and W. In our tests it moved some heavy elements' by next to nothing, and Bi's in Bi₂Se₃ by over half.", "We haven't compared a gradient at W with measurement, so the known error doesn't cover it."], "caution": "Some of these results are doubtful; see the notes after them.", "structure": {"cell": {"a": 3.261, "c": 7.005}, "sites": [["Zr", "1a", 0, 0, 0], ["Ta", "2h", 0.5, 0.5, 0.2794], ["W", "1b", 0, 0, 0.5]], "relaxed_in": "r²SCAN", "starting_structure": "a calculated one from the Alexandria database"}, "values": {"sites": {"Zr": {"Vzz_1e21_V_per_m2": -3.18, "asymmetry": 0.0, "isotope": "91Zr", "quadrupole_coupling_size_MHz": 13.5, "highest_NQR_line_MHz": 4.05}, "Ta": {"Vzz_1e21_V_per_m2": 7.21, "asymmetry": 0.0, "Vzz_axis": "along c (towards a neighbouring Ta)", "isotope": "181Ta", "quadrupole_coupling_size_MHz": 553, "highest_NQR_line_MHz": 118}, "W": {"Vzz_1e21_V_per_m2": 3.66, "asymmetry": 0.0}}}, "ground_state": {"method": "r²SCAN", "program": "dft", "energy_above_hull_meV_per_atom": 120, "magnetic_order": "none"}, "notes_on_the_results": {"notes": ["By Löwdin's projections, Ta's d orbitals hold 4.07 electrons, and dxy + dx²−y² − (dxz + dyz)/2 − dz² is +0.02, with z along the axis of Vzz. These counts move charge from anions to cations, so they compare only between sites with like neighbours, and to about 0.03 electron. A positive imbalance makes Vzz more positive, but uneven p orbitals, which aren't counted, often outweigh it.", "At Zr and W, a coarser mesh of k-points may change the gradient by up to a quarter, or by 0.04 × 10²¹ V/m² where it is small."]}, "run_times": {"this_property": ["r²SCAN single point with electric field gradients (4 atoms, 13,750 k-points): 13 s on 16 vCPUs (AMD EPYC).", "r²SCAN single point with electric field gradients (4 atoms, 5,184 k-points): 24 s on 4 vCPUs (AMD EPYC).", "r²SCAN single point (4 atoms, 2,800 k-points): 16 s on 4 vCPUs (AMD EPYC).", "Together these used 6.1 vCPU-minutes."]}}